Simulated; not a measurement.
{"formula": "Y6PdSe5", "space_group": "C2/m", "property": "electric field gradients and quadrupole couplings", "method": {"name": "r²SCAN", "program": "dft", "known_error": "In our tests on 74 crystals, 83 quadrupole couplings of various elements lay typically 10% from the measured ones, and within 25% four times in five, though small ones can be far off."}, "notes": ["The gradients are for atoms at rest. Vzz is the tensor's principal value of largest size. A site's number counts its element's sites in the structure's order."], "caution": "Some of these results are doubtful; see the notes after them.", "values": {"sites": {"Y1": {"Vzz_1e21_V_per_m2": -4.23, "asymmetry": 0.07}, "Y2": {"Vzz_1e21_V_per_m2": -4.0, "asymmetry": 0.01}, "Pd": {"Vzz_1e21_V_per_m2": null}, "Se1": {"Vzz_1e21_V_per_m2": 3.73, "asymmetry": 0.45, "Vzz_axis": "towards a neighbouring Y"}, "Se2": {"Vzz_1e21_V_per_m2": 1.11, "asymmetry": 0.39, "Vzz_axis": "at 57° to its shortest bond (to Y)"}, "Se3": {"Vzz_1e21_V_per_m2": -2.25, "asymmetry": 0.19, "Vzz_axis": "at 15° to its shortest bond (to Y)"}}}, "structure": {"cell": {"a": 7.097, "b": 12.289, "c": 7.073, "beta": 109.75}, "sites": [["Y", "4i", 0.2415, 0, 0.7536], ["Y", "8j", 0.2404, 0.162, 0.2404], ["Pd", "2a", 0, 0, 0], ["Se", "2d", 0, 0.5, 0.5], ["Se", "4g", 0, 0.3348, 0], ["Se", "4h", 0, 0.1736, 0.5]], "relaxed_in": "r²SCAN", "starting_structure": "a calculated one from the Alexandria database"}, "ground_state": {"method": "r²SCAN", "program": "dft", "energy_above_hull_meV_per_atom": 0, "magnetic_order": "none"}, "notes_on_the_results": {"notes": ["In 10²¹ V/m², Vzz comes out as +4.3 (asymmetry 0.74) at Pd. That isn't given as a value, since it's what is left of large parts that cancel, on which our codes have disagreed.", "By Löwdin's projections, Se1's p orbital along the axis of Vzz holds 1.56 electrons, and the two across it 1.58 each on average; Se2's p orbital along the axis of Vzz holds 1.57 electrons, and the two across it 1.56 each on average; Se3's p orbital along the axis of Vzz holds 1.58 electrons, and the two across it 1.57 each on average. These counts move charge from anions to cations, so they compare only between sites with like neighbours, and to about 0.03 electron. In our tests an imbalance of under 0.2 electron followed the gradient poorly.", "At Y1 and Y2, a coarser mesh of k-points may change the gradient by up to a quarter, or by 0.04 × 10²¹ V/m² where it is small."]}, "run_times": {"this_property": ["r²SCAN single point with electric field gradients, 2 runs (12 atoms): 13 s (288 k-points) and 18 s (9×9×9 k-mesh) on 16 vCPUs (AMD EPYC).", "r²SCAN single point (12 atoms, 288 k-points): 19 s on 16 vCPUs (AMD EPYC).", "Together these used 13 vCPU-minutes."]}}